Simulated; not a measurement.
{"formula": "GaAlP2", "space_group": "R3m", "property": "point defect", "of": {"defect": "Si on Al's site"}, "method": {"name": "HSE06 supercell at one k-point, with the atoms held where r²SCAN left them after a search in PBEsol, and corrected for its size", "program": "VASP 6.6.1, with our DFT code for the band gap and the permittivities, and pydefect 0.10.1 for the correction", "known_error": "Twenty donors' levels were 0.13 eV from measured ones on average, but the eight deeper than 0.1 eV were 0.3 off and the worst 1.2."}, "notes": ["Charges from +1 to −1 were calculated, in a supercell of 48 atoms whose images lie 10.2 Å apart. There, at one mean-value k-point, away from Γ, VASP relaxed nine defect structures with PBEsol, and then, with r²SCAN, the best at each charge that the defect held. A relaxation stops, often at its first step in the second functional, once it is predicted to gain under 4 meV more in the first or 8 meV in the second, and that gain is counted. One that runs out of steps may have up to 50 meV left. The size correction (after Kumagai and Oba) uses a static permittivity of 10.4 to 10.5 by axis.", "Only the nearest neighbours are listed, so longer bonds may be left out.", "A shallow level's depth isn't the hybrid's own, since the model takes its mass and permittivity from the study in r²SCAN.", "The remaining notes are on the crystal's structure and ground state.", "The gap in r²SCAN is typically 20 to 30% too narrow, by our tests."], "caution": "Some of these results are doubtful; see the notes after them.", "structure": {"cell": {"a": 3.866, "c": 18.936}, "sites": [["Ga", "3a", 0, 0, 0], ["Al", "3a", 0, 0, 0.4997], ["P", "3a", 0, 0, 0.125], ["P", "3a", 0, 0, 0.6249]], "relaxed_in": "r²SCAN", "starting_structure": "a guess, made by putting other elements into another crystal's structure, and relaxing or resizing it with learned potentials"}, "values": {"host_band_gap_eV": 2.26, "stable_charges": [1, 0], "transition_levels": [{"charges": "+1/0", "above_valence_band_eV": 2.21, "below_conduction_band_eV": 0.05, "kind": "shallow donor"}]}, "ground_state": {"method": "r²SCAN", "program": "our DFT code", "energy_above_hull_meV_per_atom": 3, "magnetic_order": "none"}, "notes_on_the_results": {"notes": ["VASP then ran HSE06 on three of the defect's structures and on the perfect cell, with the atoms held. Those are the states that were stable in r²SCAN or might become so, and the hybrid hasn't tested any other charge. The valence-band top is the perfect cell's highest level, moved by r²SCAN's step from its k-point to the true top, and the gap of 2.3 eV is HSE06's by our DFT code.", "As the Fermi level rises through the gap, the defect's charge goes from +1 to 0. (+1/0) is shallow: no deeper state of its electron was found, and a hydrogen-like model with a calculated band mass of 0.42 free-electron masses binds it by roughly 0.053 eV. No negative state was found to be stable in the gap (though the crossing (+1/−1) lies only 0.20 eV inside the conduction band).", "Counting from the valence-band top, the study from r²SCAN's energies, in the same gap, has (+1/0) shallow, about 0.053 eV from the conduction-band bottom by a hydrogen-like model.", "At a charge of +1, it has 4 P at 2.29 Å, where Al had 4 P at 2.37 Å.", "In HSE06 some of the charge is in a band at a charge of 0, so that state is left out.", "These further numbers aren't settled. A state at a charge of 0 isn't counted, since some of the charge is in a band. If it is counted, then by HSE06's own states, at +1, 0 and −1, (+1/0) lies 0.02 eV below the conduction-band bottom. The energy of so spread an electron depends on the cell. At its one k-point, the perfect crystal's lowest empty level lies 0.43 eV above the conduction-band bottom, and the electron gains up to 0.13 eV by exchange with itself."]}, "run_times": {"this_property": ["Our DFT code, r²SCAN single point (4 atoms, 108 k-points): 4 s on 4 vCPUs (AMD EPYC).", "Our DFT code, HSE06 single point with band energies (4 atoms, 108 k-points, bands at 1 k-point): 13 s on 16 vCPUs (AMD EPYC).", "Our DFT code, r²SCAN single point with band energies (4 atoms, 256 k-points, bands at 4 k-points): 3 s on 4 vCPUs (AMD EPYC).", "Our DFT code, r²SCAN DFPT Γ-point phonons, permittivity and Born charges with their ground state (4 atoms, 196 k-points, further k-points of its own for the field's response): 23 s on 4 vCPUs (AMD EPYC).", "pydefect, finite-size charge corrections, 10 runs: 1 to 3 s each on 4 vCPUs, summing to 19 s.", "Its runs, timed or not, include those on the perfect crystal, and the semilocal search for the defect's structures."]}}